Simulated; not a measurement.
{"formula": "Ca2MgSi2O7", "space_group": "P-42_1m", "property": "relaxed structure and ground state", "method": {"name": "PBE", "program": "dft", "in_general": "The crystal is relaxed with density functional theory in a plane-wave PAW code, using PBE, a GGA functional, with spin. DFT starts from a learned potential's guess (PET-MAD or PET-OMat) where that lies near the starting structure, and from the starting structure too where the guess goes far. A few collinear magnetic orders are tried wherever a moment survives, and the relaxation keeps the starting symmetry unless such an order lowers it. All this is at 0 K, for perfectly ordered crystals, without zero-point energy, spin–orbit coupling, a Hubbard U or long-range dispersion forces."}, "structure": {"cell": {"a": 7.899, "c": 5.051}, "sites": [["Ca", "4e", 0.1705, 0.6705, 0.498], ["Mg", "2a", 0, 0, 0], ["Si", "4e", 0.359, 0.859, 0.0696], ["O", "2c", 0, 0.5, 0.8129], ["O", "4e", 0.3569, 0.8569, 0.7501], ["O", "8f", 0.0821, 0.1847, 0.7806]], "relaxed_in": "PBE", "starting_structure": "a calculated one from the Materials Project", "before_relaxation": {"space_group": "P-42_1m", "cell": {"a": 7.908, "c": 5.053}, "sites": [["Ca", "4e", 0.1699, 0.6699, 0.4973], ["Mg", "2a", 0, 0, 0], ["Si", "4e", 0.3591, 0.8591, 0.0693], ["O", "2c", 0, 0.5, 0.8135], ["O", "4e", 0.3573, 0.8573, 0.7495], ["O", "8f", 0.082, 0.1848, 0.7809]]}}, "values": {"volume_Å3_per_atom": 13.13, "density_g_per_cm3": 2.87, "formation_energy_eV_per_atom": -2.957, "band_gap_eV": 4.5, "least_direct_gap_eV": 4.95, "magnetic_order": "none"}, "notes_on_the_results": {"notes": ["Relaxed Ca₂MgSi₂O₇: space group P-42_1m, 24 atoms in the primitive cell, 13.13 Å³ per atom, 2.87 g/cm³", "Neighbours: Ca has 8 O at 2.41 to 2.78 Å. Mg has 4 O at 1.94 Å [MgO₄ tetrahedron]. Si has 4 O (1 at 1.61, 2 at 1.64 and 1 at 1.68 Å) [SiO₄ tetrahedron, angles 102 to 117°]. O1 has 2 Si at 1.68 Å (139° apart) and 2 Ca at 2.48 Å. O2 has 1 Si at 1.61 Å and 3 Ca (1 at 2.44 and 2 at 2.78 Å). O3 has 1 Si at 1.64 Å, 1 Mg at 1.94 Å and 2 Ca at 2.41 and 2.71 Å. The shortest Ca–Si distance is 3.02 Å, Mg–Si 3.07 Å, Si–Si 3.15 Å, Ca–Ca 3.81 Å and Ca–Mg 3.86 Å.", "Formation energy: −2.957 eV per atom, from fcc Ca (space group Fm-3m), hcp Mg (space group P6_3/mmc), Si (space group Fd-3m) and O₂ molecules.", "Magnetism: no moments survive from a start with parallel spins.", "Band gap (PBE): 4.50 eV, indirect, from Z to Γ. The least direct gap is 4.95 eV, at Γ."]}, "run_times": {"this_calculation": ["The learned potential PET-MAD, first guess at the structure, which DFT may not use (24 atoms): 12 s on 4 vCPUs (Intel Xeon).", "PBE single point, 2 runs (24 atoms): 13 s (128 k-points) and 27 s (45 k-points, spin-polarised) on 4 vCPUs (AMD EPYC).", "PBE relaxation (24 atoms, 45 k-points, 9 steps): 90 s on 4 vCPUs (Intel Xeon).", "PBE single point with band energies, 2 runs (24 atoms, 45 k-points): 14 s (bands at 13 k-points) and 29 s (bands at 38 k-points) on 4 vCPUs (AMD EPYC).", "Together these used 12 vCPU-minutes."]}}